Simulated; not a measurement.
{"formula": "Ta12MoO33", "space_group": "C2", "property": "spin–orbit splittings at the band edges", "method": {"name": "r²SCAN with spin–orbit coupling", "program": "dft", "known_error": "In our tests on 11 semiconductors with no atom heavier than tellurium, r²SCAN's split-off energies were typically 5% under the measured ones (in Carrier and Wei, arXiv:cond-mat/0403409), while its gaps are usually too narrow, and its spin splittings have had only one test against measurement (Sakano et al., arXiv:1205.3005)."}, "notes": ["The bands, and so the gap, were made self-consistent with spin–orbit coupling, with no atom moved.", "Coordinates of k are in the reciprocal axes of the conventional cell.", "The remaining notes are on the crystal's structure and ground state.", "The gap in r²SCAN is typically 20 to 30% too narrow, by our tests."], "values": {"r²SCAN_gap_without_the_coupling_eV": 2.79, "r²SCAN_gap_with_the_coupling_eV": 2.77, "valence_top_at": "near k = (0.17, 0.5, −0.33)", "conduction_bottom_at": "Γ", "valence_spin_splitting_meV": 0, "valence_spin_splitting_coefficient_α_eV_Å": "under 0.05", "conduction_spin_splitting_meV": 0, "conduction_spin_splitting_coefficient_α_eV_Å": "under 0.05"}, "structure": {"cell": {"a": 22.381, "b": 3.821, "c": 17.799, "beta": 123.43}, "sites": [["Ta", "4c", 0.035, 0.0015, 0.2862], ["Ta", "4c", 0.0831, 0, 0.6192], ["Ta", "4c", 0.1305, 0.504, 0.2322], ["Ta", "4c", 0.1337, 0.9953, 0.955], ["Ta", "4c", 0.2016, 0.0007, 0.5263], ["Ta", "4c", 0.2474, 0.4982, 0.1372], ["Mo", "2a", 0, 0.2481, 0], ["O", "2b", 0, -0.0002, 0.5], ["O", "4c", 0.0241, 0.0008, 0.6738], ["O", "4c", 0.0337, 0.5005, 0.0982], ["O", "4c", 0.049, -0.0001, 0.8442], ["O", "4c", 0.0504, 0.5015, 0.2696], ["O", "4c", 0.0719, 0.999, 0.0135], ["O", "4c", 0.0898, 0.5, 0.6311], ["O", "4c", 0.1058, 0.002, 0.2307], ["O", "4c", 0.1225, 0.0011, 0.4029], ["O", "4c", 0.1472, 0.0004, 0.5739], ["O", "4c", 0.1492, 0.4976, 0.9905], ["O", "4c", 0.1751, -0.0009, 0.7498], ["O", "4c", 0.1786, 0.4992, 0.1748], ["O", "4c", 0.1969, -0.0015, 0.9183], ["O", "4c", 0.2074, 0.501, 0.3491], ["O", "4c", 0.2218, 0.5008, 0.5189], ["O", "4c", 0.2233, -0.0019, 0.1013]], "relaxed_in": "r²SCAN", "starting_structure": "a calculated one from the Materials Project"}, "ground_state": {"method": "r²SCAN", "program": "dft", "energy_above_hull_meV_per_atom": 0, "magnetic_order": "none"}, "notes_on_the_results": {"notes": ["Without the coupling, neither edge is a threefold level that lies clear of the other bands, so no split-off energy is given.", "Spins at the valence edge: the band's two branches lie within 1 meV of each other. Near the zone-boundary point k = (0.5, 0.5, −0.5) they have no splitting that is linear in k, or one with a coefficient under 0.05 eV Å.", "Spins at the conduction edge: the band's two branches lie within 1 meV of each other. Near Γ they have no splitting that is linear in k, or one with a coefficient under 0.05 eV Å. The fit gives about 0.038, which is too small to be resolved here."]}, "run_times": {"this_property": ["r²SCAN+SOC single point with band energies (46 atoms, 24 k-points, with a search for the band edges over many further k-points): 3.9 min on 16 vCPUs (AMD EPYC)."]}}